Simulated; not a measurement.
{"formula": "TbPO4", "space_group": "I4_1/amd", "property": "how the gap and the moments change with volume and pressure", "method": {"name": "a calculation under pressure, starting from the crystal as relaxed in r²SCAN", "program": "VASP 6.6.1", "run_in": "r²SCAN", "as_run": ["VASP calculated the response to pressure, in r²SCAN."], "in_general": "The crystal is held at 2% less and more volume, or 1% if its gap is narrow, with its shape and atoms relaxed, in the ground state's own method and magnetic order. The gap is that method's own, and not a hybrid's. No slope counts where the two sides differ widely, as when another band edge or spin state takes over. Our DFT code or VASP gives each cell's forces, stress, moments and levels. Our DFT code relaxes the atoms, and our own scripts do so for VASP, whose stress they correct for its cutoff. They also choose the cells and take differences.", "caveats": ["Our PAW files hold the 4f electrons of Tb in the core, as those of a trivalent ion, so its 4f moments and levels are left out unless a method treats that shell by name."]}, "structure": {"origin_choice": 2, "cell": {"a": 6.923, "c": 6.042}, "sites": [["Tb", "4a", 0, 0.75, 0.125], ["P", "4b", 0, 0.25, 0.375], ["O", "16h", 0, 0.0757, 0.2165]], "relaxed_in": "r²SCAN", "starting_structure": "a measured one from the Crystallography Open Database"}, "values": {"gap's_slope_with_the_logarithm_of_the_volume_in_eV": -4.59, "gap's_slope_with_pressure_in_meV_per_GPa": 30.9, "least_direct_gap's_slope_with_the_logarithm_of_the_volume_in_eV": -7.83, "growth_of_the_moments_for_1%_more_volume_in_%": null, "bulk_modulus_under_hydrostatic_pressure_in_GPa": 148}, "notes_on_the_results": {"notes": ["VASP calculated the response to pressure, in r²SCAN.", "Under pressure: with 2% less and more volume (steps of 0.02 in ln V), and the shape and atoms relaxed, the pressure changes by +3.16 and −2.78 GPa, which is a bulk modulus of 148 GPa. Each 1% of volume changes a by 0.42% and c by 0.16%.", "The r²SCAN gap changes by +91 meV when squeezed and by −93 meV when stretched, so dE/d ln V is −4.59 eV and dE/dP is 30.9 meV per GPa.", "The least direct gap changes by +157 meV when squeezed and by −156 meV when stretched, so its dE/d ln V is −7.83 eV and its dE/dP is 52.7 meV per GPa."]}, "run_times": {"this_calculation": ["The learned potential PET-OMat, finite-difference Hessian to precondition DFT's relaxation, 5 runs (12 atoms): 8 to 12 s each on 4 vCPUs (Intel Xeon), summing to 52 s.", "VASP, r²SCAN relaxation in a fixed cell, 5 runs (12 atoms, 256 k-points): from 90 s (2 steps) to 6.1 min (3 steps) on 16 vCPUs, summing to 18 min.", "VASP, r²SCAN single point with band energies, 3 runs (12 atoms, 4×4×4 k-mesh, bands at 40 k-points): 2.4 to 2.6 min each on 4 vCPUs (Intel Xeon), summing to 7.6 min.", "Together these used 5.4 vCPU-hours."]}}